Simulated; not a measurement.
{"film": "amorphous In–Ga oxide (In:Ga = 1:1)", "defect": "an oxygen vacancy", "method": "Plane-wave PAW DFT in VASP 6.6.1, with the potentials In_d, Ga_d_GW, Zn, O and H, at 450 eV, in a periodic amorphous cell of about 72 metal atoms, made self-consistent at the one k-point (¼, ¼, ¼). Each run begins with a rough one in PBEsol, which in a charged cell gives a BRMIX warning, as it starts from neutral atoms. Every run is a single point at a structure that r²SCAN relaxed in our DFT code, in a cell that a learned potential had quenched. A defect's structure is a minimum from a search about one site. It needn't be the lowest there, nor its charge the stable one. The cell has one defect for about 100 O, and a uniform background cancels any charge. Its O are matched to the perfect film's by the least movement, which also names any vacant site, and a distance from the defect is from the nearest of that site and its H. The O K edge is the absorption of X-rays by one O's 1s electron, in the dipole approximation, as the mean of three polarisations. The cell is made self-consistent, without spin, with a whole 1s electron or half of one taken from that O and from the cell, in the meta-GGA r²SCAN or LAK. With that density held, the empty levels are found at four special k-points. A line's energy is its level, plus the cost in total energy of the whole hole in the same functional, plus one constant for each method, which puts crystalline ZnO's highest peak at 537.6 eV, the median of seven published spectra, which span 1.1 eV. Lines are Gaussians, 1 eV wide at half height, and there are no vibrations or excitations of a second electron. Everything is for 528 to 548 eV. The edge is where the cross-section first reaches 0.25 Mb, the mean energy is weighted by it, and a peak is a maximum that stands out by 3% of the highest. An initial-state shift is the depth of r²SCAN's 1s level with no hole, less the mean in the perfect cell. For that, the levels of the half of the atoms that lie furthest from the defect are aligned with the perfect cell's. The O is the hydroxyl's, or at a vacancy the one within 4 Å whose level the vacancy changes most, up or down. It's compared with the O at the same site of the perfect film. A film's spectrum would be the mean over all its O. In, Ga and Zn count as bonded to O within 2.65, 2.35 and 2.5 Å, and to H within 2.45, 2.2 and 2.25, and H to O within 1.3.", "film's_making": "The film is modelled by 8 cubic, periodic and stoichiometric cells of 180 atoms, with no surface and no hydrogen of their own. A learned potential cooled each from a melt, at 10 K/ps from 1,900 to 700 K, at no pressure. r²SCAN relaxed the cells to zero pressure, though a cube keeps a shear stress of about 1 GPa, and aged them: it put a vacancy (neutral, and +2) or a proton at each O, or a hydride beside each metal atom, relaxed, undid that and relaxed again, and kept any form that was over 0.04 eV lower with no O–O or metal–metal bond. A wider search can still find lower ones. A sputtered or ALD film isn't made so, and its structure may differ.", "known_errors": "At three sites in r²SCAN with a whole hole, a 3×3×3 mesh in place of the four k-points changed the cross-section by 1% on average, and moved the edge and peaks by at most 0.1 eV, though a faint peak can come or go. No larger cell was tried, and no second code has repeated a spectrum.", "lab_check": "Six measured peaks of crystalline β-Ga₂O₃, In₂O₃ and Mg(OH)₂ were compared with our nearest ones. On the scale that we had fixed beforehand, from the highest peaks of ZnO and MgO, r²SCAN's with a whole hole were 1.0 eV off on average, or 30% of the peaks' spacing, which misses our bar of 15%. That matched different peaks of MgO, so after seeing the spectra we set the scale here on ZnO alone. On it the miss is 0.5 eV (15%) with a whole hole in either functional, which is no fresh test. Half a hole does as well on the oxides, but gives no separate first peak in the hydroxide. The heights weren't checked, and we found no measured spectrum of a film like these or of a defect.", "series": "O K edges: oxygen vacancies in amorphous In–Ga oxide (In:Ga = 1:1)", "cell": {"name": "cell 1, site 78", "atoms_with_no_defect": "In36 Ga36 O108", "side_Å": 13.14, "film's_density_g/cm³": 6.02}, "charge": "0", "metals_about_the_vacant_site_in_the_perfect_film": "In3", "atoms_within_4_Å_of_the_defect_or_described_below,_by_their_numbers_in_this_cell,_xyz_in_Å": "the vacant site: 0.00 0.00 0.00; In 6: -1.32 0.76 -0.80; In 0: 1.64 0.77 -0.51; O 94: -2.19 -1.18 -0.29; In 32: -0.67 -2.45 0.36; O 92: 1.89 0.97 1.94; O 151: 0.96 -2.59 -0.88; O 84: 1.44 -1.93 1.72; O 74: 1.15 3.01 -0.06; O 130: -1.81 -0.02 -2.84; Ga 57: 1.56 -0.53 2.97; O 168: 3.26 -0.87 -0.49; Ga 45: 2.48 -2.43 0.13; O 152: -1.58 2.62 -1.69; O 120: -1.25 3.06 1.18; In 35: 0.63 2.84 1.97; O 86: -3.45 1.02 0.19; O 134: 2.54 1.35 -2.34; Ga 37: -3.66 -0.82 0.91", "O": "atom 151", "is": "the most changed O within 4 Å", "neighbours_(and_how_many_O_each_metal_has)": "Ga at 1.83 Å (4 O), In at 2.05 Å (5 O), In at 2.19 Å (6 O)", "from_the_defect_Å": 2.9, "in_the_perfect_film": "Ga at 1.82 Å (4 O), In at 2.08 Å (5 O), In at 2.15 Å (6 O)", "moved_from_there_Å": 0.11, "initial-state_shift_in_r²SCAN_eV": -0.19, "of_which_the_change_from_the_perfect_film_eV": 0.36, "absorption_in_the_perfect_film": {"cross-section_in_Mb_at_every_0.5_eV_from_528_eV": {"r²SCAN, whole hole": "0.00 0.00 0.00 0.00 0.00 0.02 0.05 0.13 0.28 0.49 0.76 1.01 0.99 0.73 0.57 0.64 0.76 0.84 0.81 0.76 0.76 0.74 0.65 0.55 0.50 0.49 0.51 0.52 0.51 0.47 0.40 0.35 0.36 0.39 0.41 0.41 0.42 0.40 0.38 0.35 0.31", "r²SCAN, half a hole": "0.00 0.00 0.00 0.00 0.02 0.04 0.08 0.17 0.29 0.42 0.61 0.83 0.91 0.81 0.73 0.76 0.89 0.96 0.89 0.86 0.88 0.89 0.81 0.70 0.66 0.66 0.67 0.69 0.69 0.60 0.47 0.43 0.45 0.46 0.47 0.48 0.49 0.48 0.45 0.40 0.36", "LAK, whole hole": "0.00 0.00 0.00 0.00 0.01 0.02 0.06 0.14 0.28 0.48 0.75 0.97 0.97 0.74 0.61 0.68 0.78 0.83 0.78 0.71 0.70 0.68 0.60 0.51 0.48 0.49 0.50 0.51 0.49 0.45 0.40 0.36 0.36 0.38 0.39 0.41 0.41 0.40 0.37 0.34 0.30"}, "peaks_in_eV_(and_Mb)": {"r²SCAN, whole hole": "533.7 (1.04), 536.6 (0.84), 541.6 (0.53), 545.9 (0.42)", "r²SCAN, half a hole": "533.9 (0.91), 536.4 (0.96), 538.3 (0.90), 541.7 (0.69), 546.0 (0.49)", "LAK, whole hole": "533.7 (1.01), 536.5 (0.83), 541.4 (0.51), 545.9 (0.41)"}, "edge_eV": {"r²SCAN, whole hole": 531.93, "r²SCAN, half a hole": 531.85, "LAK, whole hole": 531.91}, "mean_energy_eV": {"r²SCAN, whole hole": 538.73, "r²SCAN, half a hole": 539.04, "LAK, whole hole": 538.69}}, "absorption_with_the_defect": {"cross-section_in_Mb_at_every_0.5_eV_from_528_eV": {"r²SCAN, whole hole": "0.00 0.00 0.00 0.00 0.00 0.03 0.14 0.32 0.45 0.50 0.63 0.95 1.04 0.80 0.59 0.59 0.65 0.67 0.66 0.68 0.73 0.72 0.61 0.53 0.52 0.51 0.50 0.52 0.52 0.47 0.40 0.37 0.39 0.43 0.44 0.41 0.38 0.38 0.39 0.40 0.39", "r²SCAN, half a hole": "0.00 0.00 0.00 0.00 0.02 0.07 0.17 0.35 0.49 0.50 0.56 0.82 1.03 0.89 0.76 0.74 0.74 0.76 0.79 0.87 0.88 0.79 0.68 0.62 0.64 0.64 0.65 0.69 0.69 0.59 0.47 0.44 0.48 0.51 0.49 0.46 0.44 0.44 0.46 0.46 0.45", "LAK, whole hole": "0.00 0.00 0.00 0.00 0.01 0.04 0.16 0.32 0.43 0.47 0.64 0.94 0.99 0.77 0.60 0.62 0.66 0.68 0.66 0.63 0.68 0.67 0.57 0.51 0.50 0.50 0.49 0.50 0.50 0.46 0.40 0.37 0.39 0.43 0.43 0.40 0.37 0.37 0.38 0.39 0.39"}, "peaks_in_eV_(and_Mb)": {"r²SCAN, whole hole": "533.8 (1.05), 538.2 (0.74), 544.8 (0.44)", "r²SCAN, half a hole": "534.0 (1.03), 537.8 (0.89), 541.7 (0.70), 544.6 (0.51)", "LAK, whole hole": "533.8 (1.02), 536.5 (0.68), 538.2 (0.69), 544.7 (0.43)"}, "edge_eV": {"r²SCAN, whole hole": 531.32, "r²SCAN, half a hole": 531.23, "LAK, whole hole": 531.28}, "mean_energy_eV": {"r²SCAN, whole hole": 538.7, "r²SCAN, half a hole": 538.9, "LAK, whole hole": 538.68}}, "change_from_the_perfect_film_eV": {"edge": {"r²SCAN, whole hole": -0.61, "r²SCAN, half a hole": -0.63, "LAK, whole hole": -0.64}, "mean energy": {"r²SCAN, whole hole": -0.04, "r²SCAN, half a hole": -0.14, "LAK, whole hole": -0.01}}, "run_times": ["r²SCAN ground state, with core levels and field gradients, in VASP, 2 runs (179 to 180 atoms): 490 to 832 s each on 16 vCPUs (AMD EPYC, Intel Xeon).", "r²SCAN single point with a core hole, and its absorption at that density, in VASP, 2 runs (179 to 180 atoms): 2,270 to 3,004 s each on 16 vCPUs (AMD EPYC).", "r²SCAN single point with half a core hole, and its absorption at that density, in VASP, 2 runs (179 to 180 atoms): 2,318 to 2,732 s each on 16 vCPUs (Intel Xeon).", "LAK single point with a core hole, and its absorption at that density, in VASP, 2 runs (179 to 180 atoms): 2,396 to 3,550 s each on 16 vCPUs (AMD EPYC).", "LAK ground state, with core levels and field gradients, in VASP, 2 runs (179 to 180 atoms): 1,130 to 1,675 s each on 16 vCPUs (AMD EPYC, Intel Xeon)."]}